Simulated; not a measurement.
{"formula": "Ru2TiSn", "space_group": "Fm-3m", "property": "relaxed structure and ground state", "method": {"name": "r²SCANh", "program": "dft", "in_general": "The crystal is relaxed with density functional theory in a plane-wave PAW code, using r²SCANh, a hybrid of r²SCAN with a tenth of exact exchange, with spin. DFT starts from a learned potential's guess (PET-MAD or PET-OMat) where that lies near the starting structure, and from the starting structure too where the guess goes far. A few collinear magnetic orders are tried wherever a moment survives, and the relaxation keeps the starting symmetry unless such an order lowers it. All this is at 0 K, for perfectly ordered crystals, without zero-point energy, spin–orbit coupling, a Hubbard U or long-range dispersion forces. Here r²SCAN relaxes each crystal first and searches its magnetic orders. r²SCANh then relaxes it again on a coarser k-mesh, and its energy is corrected to the usual mesh by the change that r²SCAN shows between the two. That leaves an error of about 2 meV per atom in an insulator, and up to 20 in a metal. Where both functionals give a crystal no moments and a gap of over 0.15 eV, and r²SCAN shows that the coarser mesh displaces its structure, that is corrected in the same way."}, "values": {"volume_Å3_per_atom": 15.12, "density_g_per_cm3": 10.12, "band_gap_eV": 0.63, "least_direct_gap_eV": 0.68, "magnetic_order": "none"}, "structure": {"cell": {"a": 6.231}, "sites": [["Ru", "8c", 0.25, 0.25, 0.25], ["Ti", "4a", 0, 0, 0], ["Sn", "4b", 0.5, 0.5, 0.5]], "relaxed_in": "r²SCANh", "starting_structure": "a calculated one from the Materials Cloud three-dimensional crystals database, as copied in the data set Massive Atomic Diversity", "before_relaxation": {"space_group": "Fm-3m", "cell": {"a": 6.216}, "sites": [["Ru", "8c", 0.25, 0.25, 0.25], ["Ti", "4a", 0, 0, 0], ["Sn", "4b", 0.5, 0.5, 0.5]]}}, "notes_on_the_results": {"notes": ["Relaxed Ru₂TiSn: space group Fm-3m, 4 atoms in the primitive cell, 15.12 Å³ per atom, 10.12 g/cm³", "Neighbours: Ru has 4 Sn at 2.70 Å, 4 Ti at 2.70 Å and 6 Ru at 3.12 Å. Ti has 8 Ru at 2.70 Å and 6 Sn at 3.12 Å. Sn has 8 Ru at 2.70 Å and 6 Ti at 3.12 Å.", "Formation energy: −0.778 eV per atom, from hcp Ru (space group P6_3/mmc), hcp Ti (space group P6_3/mmc) and grey Sn (space group Fd-3m).", "Magnetism: no moments. No lower state with moments came from a search in r²SCAN, or from a start with high spins in r²SCANh.", "r²SCAN had relaxed the crystal to 15.27 Å³ per atom.", "Band gap (r²SCANh): 0.63 eV, indirect, from Γ to X. The least direct gap is 0.68 eV, at Γ. On this structure r²SCAN's gap is 0.14 eV, and its least direct gap is 0.23 eV."]}, "run_times": {"this_calculation": ["r²SCAN single point, 7 runs (4 atoms): from 3 s (5×5×5 k-mesh, spin-polarised) to 6 s (9×9×9 k-mesh) on 4 vCPUs, summing to 28 s.", "r²SCAN relaxation (4 atoms, 7×7×7 k-mesh, 4 steps): 4 s on 4 vCPUs (AMD EPYC 9R45).", "r²SCANh single point, 3 runs (4 atoms): from 5 s (5×5×5 k-mesh) to 7 s (5×5×5 k-mesh, spin-polarised) on 16 vCPUs (AMD EPYC), summing to 18 s.", "r²SCANh single point (4 atoms, 5×5×5 k-mesh, spin-polarised): 25 s on 16 vCPUs (Intel Xeon).", "r²SCANh relaxation (4 atoms, 5×5×5 k-mesh, 4 steps): 13 s on 16 vCPUs (Intel Xeon).", "r²SCAN single point with band energies, 4 runs (4 atoms, 7×7×7 k-mesh): from 4 s (bands at 2 k-points) to 6 s (bands at 73 k-points) on 4 vCPUs (Intel Xeon), summing to 20 s.", "r²SCANh single point with band energies (4 atoms, 6×6×6 k-mesh, bands at 2 k-points): 7 s on 16 vCPUs (AMD EPYC).", "Together these used 20 vCPU-minutes."]}}